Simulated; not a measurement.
{"formula": "KLiMgS2", "space_group": "I-4m2", "property": "relaxed structure and formation energy", "method": {"name": "r²SCAN", "program": "dft", "known_error": "On compounds other than oxides and halides in our tests, it missed measured formation enthalpies by 0.06 eV per atom and volumes by 1.6% on average. Its competing phases and elements may have used any of our builds. Put on one zero, their energies agreed within 0.13 meV per atom in nine of ten, but about one magnetic run in fifty ended in another state."}, "notes": ["A learned potential took the relaxation's first steps, and DFT finished it. No distortion of lower symmetry was looked for, except any that an order of spins or orbitals brings, so the crystal may be unstable against one.", "The hull is built from a list of measured and predicted phases of these elements, in the same method. Most of those were relaxed by a learned potential and then loosely by DFT, which in a few left the potential's cell as it was.", "The formation energy is relative to bcc K, bcc Li, hcp Mg and orthorhombic S₈.", "Our list of phases has no other structure of this formula, so none was compared.", "The gap in r²SCAN is typically 20 to 30% too narrow, by our tests."], "structure": {"cell": {"a": 4.086, "c": 13.317}, "sites": [["K", "2a", 0, 0, 0], ["Li", "2c", 0, 0.5, 0.25], ["Mg", "2d", 0, 0.5, 0.75], ["S", "4e", 0, 0, 0.3508]], "relaxed_in": "r²SCAN", "before_relaxation": {"source": "a calculated one, made by putting other elements into a structure from the Materials Project or the Crystallography Open Database and relaxing it with the learned potential PET-OMat", "space_group": "I-4m2", "cell": {"a": 4.112, "c": 13.424}, "sites": [["K", "2a", 0, 0, 0], ["Li", "2c", 0, 0.5, 0.25], ["Mg", "2d", 0, 0.5, 0.75], ["S", "4e", 0, 0, 0.3504]]}}, "values": {"formation_energy_eV_per_atom": -1.558, "energy_above_hull_meV_per_atom": 0, "cohesive_energy_eV_per_atom": 3.57, "band_gap_eV": 3.8, "gap_is_direct": false, "least_direct_gap_eV": 4.07, "density_g_per_cm3": 2.01, "volume_Å3_per_atom": 22.24, "magnetic_order": "none", "dimensions_of_bonding": 3, "is_polar": false, "nearest_neighbours_Å": {"Li–S": 2.44, "Mg–S": 2.44, "K–S": 3.51}, "neighbours": {"K": "8 S at 3.51 Å [KS₈ cube]", "Li": "4 S at 2.44 Å [LiS₄ tetrahedron]", "Mg": "4 S at 2.44 Å [MgS₄ tetrahedron]", "S": "2 Li at 2.44 Å, 2 Mg at 2.44 Å and 4 K at 3.51 Å"}, "shortest_distances_of_other_pairs_Å": {"Li–Mg": 2.89, "K–Li": 3.91, "K–Mg": 3.91}, "lowest_mixture_of_other_formulas": [{"formula": "K2MgS2", "space_group": "Ibam", "share_of_atoms": 0.5, "formation_energy_eV_per_atom": -1.517, "structure_is_by_analogy": true}, {"formula": "Li2S", "space_group": "Fm-3m", "share_of_atoms": 0.3, "formation_energy_eV_per_atom": -1.511, "structure_is_from": "the Materials Project"}, {"formula": "MgS", "space_group": "Fm-3m", "share_of_atoms": 0.2, "formation_energy_eV_per_atom": -1.677, "structure_is_from": "the Materials Project"}], "energy_above_that_mixture_meV_per_atom": -11}, "notes_on_the_results": {"notes": ["Through its 4 S, Li shares edges with 4 Mg, and corners with 4 Li (Li–S–Li 113°). Through its 4 S, Mg shares edges with 4 Li, and corners with 4 Mg (Mg–S–Mg 113°). That count leaves out K.", "The relaxed crystal is itself among the listed phases, one from Alexandria.", "No moments survive from a start with parallel spins.", "The band gap is indirect, from a point near k = (0.2, 0.2, 0) to Γ. The least direct gap lies at Γ. Here k is in the reciprocal axes of the conventional cell."]}, "run_times": {"relaxation_and_ground_state": ["r²SCAN single point, 2 runs (5 atoms): 10 s (100 k-points, spin-polarised) and 10 s (400 k-points) on 4 vCPUs (Intel Xeon).", "r²SCAN relaxation (5 atoms, 100 k-points, 3 steps): 4 s on 4 vCPUs (AMD EPYC).", "r²SCAN single point with band energies, 2 runs (5 atoms, 100 k-points): 8 s (bands at 27 k-points) and 12 s (bands at 61 k-points) on 4 vCPUs (Intel Xeon).", "Together these used 2.9 vCPU-minutes."]}}